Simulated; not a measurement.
{"formula": "Ba2Pd6GaB", "space_group": "R-3m", "property": "Bader charges", "method": {"name": "r²SCAN, with Bader's analysis of the density", "program": "our DFT code", "known_error": "In our tests on over 100 crystals, our DFT code's and VASP's mean charges of an element differed by 0.01 e in the median, and by about 0.3 e at most, in perchlorates, where our DFT code's match a calculation with all the electrons."}, "notes": ["A Bader charge is not an oxidation state: in a salt it's usually smaller, and in an alloy it also counts how the atoms share the space.", "Our own script averages the atoms' charges, and gives any maximum of the density on a bond between two like atoms of a non-metal or metalloid to those atoms.", "Electrons between the atoms, as in an electride, count as an atom's unless the density has a maximum there."], "values": {"mean_charges_e": {"Ba": 1.26, "Pd": -0.47, "Ga": 0.21, "B": 0.07}, "mean_basin_volumes_Å3": {"Ba": 24.3, "Pd": 20.5, "Ga": 16.4, "B": 7.3}}, "structure": {"cell": {"a": 6, "c": 18.771}, "sites": [["Ba", "6c", 0, 0, 0.2787], ["Pd", "18h", 0.1555, 0.8445, 0.1093], ["Ga", "3a", 0, 0, 0], ["B", "3b", 0, 0, 0.5]], "relaxed_in": "r²SCAN", "starting_structure": "a calculated one from the Alexandria database"}, "ground_state": {"method": "r²SCAN", "program": "our DFT code", "energy_above_hull_meV_per_atom": 36, "magnetic_order": "none"}, "run_times": {"this_property": ["Our DFT code, r²SCAN single point with Bader charges (10 atoms, 448 k-points): 35 s on 4 vCPUs (AMD EPYC)."]}}